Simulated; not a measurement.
{"formula": "ZnSnP2", "space_group": "I-42d", "property": "relaxed structure and ground state", "method": {"name": "OFR2", "program": "VASP 6.6.1", "in_general": "The crystal is relaxed with density functional theory in VASP, a plane-wave PAW code, using OFR2, a meta-GGA functional that takes the density's Laplacian in place of the orbitals' kinetic energy, with spin. DFT starts from a learned potential's guess (PET-MAD or PET-OMat) where that lies near the starting structure, and from the starting structure too where the guess goes far. A few collinear magnetic orders are tried wherever a moment survives, and the relaxation keeps the starting symmetry unless such an order lowers it. All this is at 0 K, for perfectly ordered crystals, without zero-point energy, spin–orbit coupling, a Hubbard U or long-range dispersion forces. VASP gives the energies, forces and stresses, and our own optimiser moves the atoms and the cell, with the stress corrected for the finite cutoff. In our tests 14 of 17 magnets with up to four atoms gave a result, for 4 to 38 core-hours each, and most larger ones hadn't after three hours on 16 CPUs. Its stress missed its energy's slope by enough to move the volumes of elemental H, Mn and Fe by 4 to 5%, and its forces on Zr were noisy by up to 0.08 eV/Å. Two elements that it doesn't take here converged in it to energies that seem too low by over 0.1 eV per atom, and a compound could do the same.", "caveats": ["In our tests this functional took one or more elements, which it isn't run on, to energies that seem too low by over 0.1 eV per atom. A compound could do the same."]}, "structure": {"cell": {"a": 5.626, "c": 11.289}, "sites": [["Zn", "4a", 0, 0, 0], ["Sn", "4b", 0, 0, 0.5], ["P", "8d", 0.2264, 0.25, 0.125]], "relaxed_in": "OFR2", "starting_structure": "a calculated one from the Materials Project", "before_relaxation": {"space_group": "I-42d", "cell": {"a": 5.648, "c": 11.324}, "sites": [["Zn", "4a", 0, 0, 0], ["Sn", "4b", 0, 0, 0.5], ["P", "8d", 0.2286, 0.25, 0.125]]}}, "values": {"volume_Å3_per_atom": 22.34, "density_g_per_cm3": 4.57, "formation_energy_eV_per_atom": -0.238, "band_gap_eV": 0.95, "least_direct_gap_eV": 0.95, "magnetic_order": "none"}, "notes_on_the_results": {"notes": ["Relaxed ZnSnP₂: space group I-42d, 8 atoms in the primitive cell, 22.34 Å³ per atom, 4.57 g/cm³", "Neighbours: Zn has 4 P at 2.36 Å [ZnP₄ tetrahedron]. Sn has 4 P at 2.52 Å [SnP₄ tetrahedron]. P has 2 Zn at 2.36 Å and 2 Sn at 2.52 Å. The shortest Zn–Sn distance is 3.98 Å, Zn–Zn 3.98 Å and Sn–Sn 3.98 Å.", "Formation energy: −0.238 eV per atom, from hcp Zn (space group P6_3/mmc), grey Sn (space group Fd-3m) and black P (space group Cmce; measured enthalpies usually start from red P or else from white P, which lies higher).", "Magnetism: no moments survive from a start with parallel spins.", "Band gap (OFR2): 0.95 eV, direct, at Γ."]}, "run_times": {"this_calculation": ["VASP, OFR2 single point, 3 runs (8 atoms): from 65 s (32 k-points, spin-polarised, light settings) to 2.7 min (128 k-points) on 4 vCPUs (AMD EPYC), summing to 6.2 min.", "The learned potential PET-OMat, finite-difference Hessian to precondition DFT's relaxation (8 atoms): 11 s on 4 vCPUs (AMD EPYC).", "VASP, OFR2 relaxation (8 atoms, 75 k-points, 3 steps): 2.3 min on 16 vCPUs (AMD EPYC).", "VASP, OFR2 single point with band energies (8 atoms, 147 k-points, bands at 73 k-points): 3.2 min on 16 vCPUs (AMD EPYC).", "Together these used 1.9 vCPU-hours."]}}